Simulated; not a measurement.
{"formula": "Ba2TiS4", "space_group": "P2_1/m", "property": "relaxed structure and formation energy", "method": {"name": "r²SCAN+rVV10", "program": "dft", "known_error": "On compounds with a large volume per atom in our tests, it missed measured formation enthalpies by 0.06 eV per atom and volumes by 1.7% on average. Its competing phases and elements may have used any of our builds. Put on one zero, their energies agreed within 0.13 meV per atom in nine of ten, but about one magnetic run in fifty ended in another state."}, "notes": ["A learned potential took the relaxation's first steps, and DFT finished it. No distortion of lower symmetry was looked for, except any that an order of spins or orbitals brings, so the crystal may be unstable against one.", "The hull is built from a list of measured and predicted phases of these elements, in the same method. Most of those were relaxed by a learned potential and then loosely by DFT, which in a few left the potential's cell as it was.", "In our tests the cohesive energies of 22 transition metals missed by 0.4 eV per atom on average, and a compound carries its elements' errors in proportion.", "A label such as Ba1 counts that element's sites, in the structure's order.", "The formation energy is relative to bcc Ba, ω-Ti (lower in r²SCAN+rVV10 than its usual form) and orthorhombic S₈.", "The gap in r²SCAN+rVV10 is typically 20 to 30% too narrow, by our tests."], "structure": {"cell": {"a": 6.809, "b": 6.763, "c": 8.972, "beta": 109.54}, "sites": [["Ba", "2e", 0.2054, 0.25, 0.0388], ["Ba", "2e", 0.299, 0.25, 0.5794], ["Ti", "2e", 0.791, 0.25, 0.2116], ["S", "2e", 0.5777, 0.25, 0.3582], ["S", "2e", 0.63, 0.25, 0.9462], ["S", "4f", -0.0097, 0.0059, 0.7241]], "relaxed_in": "r²SCAN+rVV10", "before_relaxation": {"source": "a calculated one from the Alexandria database", "space_group": "P2_1/m", "cell": {"a": 7.02, "b": 6.853, "c": 8.972, "beta": 108.78}, "sites": [["Ba", "2e", 0.212, 0.25, 0.0433], ["Ba", "2e", 0.2872, 0.25, 0.5733], ["Ti", "2e", 0.7831, 0.25, 0.2074], ["S", "2e", 0.5778, 0.25, 0.3591], ["S", "2e", 0.6209, 0.25, 0.9444], ["S", "4f", 0.0019, 0.0037, 0.7304]]}}, "values": {"formation_energy_eV_per_atom": -2.137, "energy_above_hull_meV_per_atom": 0, "cohesive_energy_eV_per_atom": 5.23, "band_gap_eV": 2.63, "gap_is_direct": false, "least_direct_gap_eV": 2.66, "density_g_per_cm3": 3.84, "volume_Å3_per_atom": 27.81, "magnetic_order": "none", "dimensions_of_bonding": 3, "is_polar": false, "nearest_neighbours_Å": {"Ti–S": 2.23, "Ba–S": 3.13}, "neighbours": {"Ba1": "9 S at 3.13 to 3.72 Å and 1 Ti at 3.65 Å", "Ba2": "8 S at 3.17 to 3.48 Å", "Ti": "4 S (2 at 2.23 and 2 at 2.26 Å) [TiS₄ tetrahedron, angles 102 to 116°]", "S1": "1 Ti at 2.26 Å and 4 Ba (1 at 3.13, 1 at 3.17 and 2 at 3.48 Å)", "S2": "1 Ti at 2.26 Å and 5 Ba at 3.26 to 3.72 Å", "S3": "1 Ti at 2.23 Å and 4 Ba at 3.17 to 3.35 Å"}, "lowest_mixture_of_other_formulas": [{"formula": "Ba3TiS5", "space_group": "I4/mcm", "share_of_atoms": 0.643, "formation_energy_eV_per_atom": -2.221, "structure_is_from": "the Materials Project"}, {"formula": "BaTiS3", "space_group": "Cc", "share_of_atoms": 0.357, "formation_energy_eV_per_atom": -1.979, "structure_is_from": "Alexandria"}], "energy_above_that_mixture_meV_per_atom": -2}, "measured": ["Measured on Ba2TiS4 (Pnma): volume 27.27 Å³/atom (diffraction)."], "notes_on_the_results": {"notes": ["Through its 9 S, Ba1 shares faces with 4 Ba and 1 Ti, edges with 4 Ba and 3 Ti, and corners with 9 Ba. Through its 8 S, Ba2 shares faces with 2 Ba, edges with 6 Ba and 3 Ti, and corners with 7 Ba and 2 Ti. Through its 4 S, Ti shares a face with 1 Ba, edges with 6 Ba, and corners with 2 Ba.", "Another structure of this formula, a measured one (COD 1530516) in space group Pnma, lies 3 meV per atom below the crystal, which counts as a tie, and its volume is about 2% smaller.", "No moments survive from a start with parallel spins.", "The band gap is indirect, from a point near k = (0.43, 0, 0.25) to a point near k = (0.21, 0, 0.02). The least direct gap lies at a point near k = (0.32, 0, 0.06). Here k is in the reciprocal axes of the conventional cell."]}, "run_times": {"relaxation_and_ground_state": ["The learned potential PET-MAD, first guess at the structure, which DFT may not use (14 atoms): 21 s on 4 vCPUs (AMD EPYC).", "r²SCAN+rVV10 single point (14 atoms, 24 k-points, spin-polarised): 18 s on 4 vCPUs (AMD EPYC).", "r²SCAN+rVV10 single point (14 atoms, 96 k-points): 9 s on 16 vCPUs (AMD EPYC).", "r²SCAN+rVV10 relaxation (14 atoms, 24 k-points, 5 steps): 11 s on 16 vCPUs (AMD EPYC).", "r²SCAN+rVV10 single point with band energies, 3 runs (14 atoms, 24 k-points): from 11 s (bands at 40 k-points) to 14 s (bands at 86 k-points) on 16 vCPUs (AMD EPYC), summing to 38 s.", "r²SCAN+rVV10 single point with band energies (14 atoms, 24 k-points, bands at 10 k-points): 7 s on 4 vCPUs (AMD EPYC).", "Together these used 19 vCPU-minutes."]}}